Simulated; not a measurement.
{"formula": "AgPS2", "space_group": "C2/c", "property": "large polarons", "method": {"name": "r²SCAN, by Fröhlich's model and Feynman's solution of it, from the band masses, the Born charges and the vibrations at Γ", "program": "dft", "known_error": "In our tests on six simple semiconductors and halides, the electrons' coupling lay within 20% of the value that follows from measurements in five (listed by Devreese, arXiv:cond-mat/0004497) and was half of it in CuCl (whose measured phonon we took from memory), and holes, edges of d or f bands and compounds of Pb, Bi or Po weren't tested."}, "notes": ["Masses are in electron masses, at the polar phonons' energy from each band edge, and α is the Fröhlich coupling. The model leaves out short-range forces, which can trap a carrier whatever its α.", "Here k is in the reciprocal vectors of the cell that is given.", "The remaining notes are on the crystal's structure and ground state.", "r²SCAN puts Cu's and Ag's filled d levels too high, so such a compound's gap is typically 0.6 to 1.1 eV too narrow, and can close."], "caution": "Some of these results are doubtful; see the notes after them.", "values": {"electron_frohlich_coupling": null, "electron_polaron_binding_meV": null, "electron_polaron_mass_m_e": null, "hole_frohlich_coupling": null, "hole_polaron_binding_meV": null, "hole_polaron_mass_m_e": null, "mean_longitudinal_polar_phonon_meV": null}, "structure": {"cell": {"a": 12.59, "b": 4.573, "c": 12.398, "beta": 90.08}, "sites": [["Ag", "4a", 0, 0, 0], ["Ag", "4e", 0, 0.3546, 0.25], ["P", "8f", 0.2238, 0.1403, 0.854], ["S", "8f", 0.0925, 0.3817, 0.9053], ["S", "8f", 0.1649, 0.0282, 0.1996]], "relaxed_in": "r²SCAN", "starting_structure": "a guess, made by putting other elements into another crystal's structure, and relaxing or resizing it with learned potentials"}, "ground_state": {"method": "r²SCAN", "program": "dft", "energy_above_hull_meV_per_atom": 80, "magnetic_order": "none"}, "notes_on_the_results": {"notes": ["A polar vibration is so soft that the coupling depends on small errors in the forces. The lowest polar one lies at 26 cm⁻¹, and its kinetic energy is 92% Ag. Adding (2.5 meV)² to the square of each vibration's energy changes the coupling by more than our limit of 8%.", "ε∞ is 6.57 and ε₀ is 9.41, and 1/ε∞ − 1/ε₀, as a mean over directions, is 0.0453. The longitudinal polar modes that screen most lie between 5 and 60 meV. One mean stands for them only roughly. Of all this, only ε∞ counts as a value.", "Electrons, at a point near k = (1, 0.09, 0): the conductivity mass is 1.1, and α uses ⟨√m⟩² = 1.5. Summed over the polar modes, α is 1.69, and with a mean phonon of 19 meV the length √(ħ/2mω) is 11.8 Å. The polaron is bound by 32.4 meV, and its mass is 1.7. With the band's anisotropy, the coupling is taken to add to the polaron's mass as α = 2.34 would in a round band. By direction and band, the masses run from about 0.45 to 4.1 or more, so one mass stands for them only roughly. None of these numbers for the electrons counts as a value, since they rest on that soft vibration.", "Holes, at Γ: the conductivity mass is 1.0, and α uses ⟨√m⟩² = 1.1. Summed over the polar modes, α is 1.44, and with a mean phonon of 18 meV the length √(ħ/2mω) is 14.2 Å. The polaron is bound by 26.5 meV, and its mass is 1.3. None of these numbers for the holes counts as a value, since they rest on that soft vibration.", "The remaining notes are on the crystal's structure and ground state.", "Another structure of this formula, one built by analogy with a form of AgAsS₂, in space group R-3, lies 12 meV per atom below the crystal."]}, "run_times": {"this_property": ["r²SCAN DFPT Γ-point phonons, permittivity and Born charges with their ground state (16 atoms, 48 k-points, further k-points of its own for the field's response): 43 s on 16 vCPUs (AMD EPYC).", "r²SCAN single point with band energies, 2 runs (16 atoms, 24 k-points): 23 s (bands at 196 k-points) and 24 s (bands at 105 k-points) on 16 vCPUs (Intel Xeon).", "Together these used 24 vCPU-minutes."]}}